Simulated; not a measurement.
{"material": "amorphous Ti₀.₇Nb₀.₃O₂.₁₅ on GaAs", "family": "amorphous insulators on silicon, germanium and other cubic channels", "design": {"channel": "GaAs", "host": "Ti", "guest": "Nb", "share": 0.3, "nitrogen": 0}, "what": "one periodic stack of amorphous Ti₀.₇Nb₀.₃O₂.₁₅ and GaAs(001), with two interfaces", "formula": "Ga48Nb12Ti28As40O98", "method": "A stack is periodic, with two abrupt interfaces on GaAs(001), and has no native oxide, interlayer, hydrogen or fixed charge. Both of the channel's faces end in Ga. The insulator has just enough extra anions to take the electrons of the faces' cut bonds. The insulator was melted and quenched between the faces by the learned potential PET-MAD, with every mass set to 25 u, under restraints that keep the channel whole, its back bonds free of anions, the anions apart and the film unpolarised. Then r²SCAN relaxed it for up to about eight steps at one k-point, with the channel's inner planes held, and lined up the two sides by the potentials at their atoms. The insulator's edges are medians over 6 cells of the glass alone, which PET-MAD quenched and r²SCAN relaxed. They are from PBE0 with 1/ε∞ of exact exchange, in one snapshot of PET-MAD's zero-point and 300 K vibrations. The channel's edges are HSE06's at r²SCAN's lattice, with the valence edge raised as spin–orbit coupling raises r²SCAN's. The code is our DFT code, but for the channel's lattice and spin–orbit shift and the glass's ε∞, which are VASP's.", "check_against_measurements": {"summary": "This method failed its check, against internal photoemission from one group on 12 channels and photoemission from seven groups on silicon. Between channels, a change in the insulator's conduction edge over the channel's valence edge was 0.68 eV off (root mean square), where 0.5 was allowed and predicting no change gives 0.70. A change of insulator was 0.69 eV off for electrons, against 0.64, and 0.87 for holes, against 0.92. Without silica, both were about twice as far off as predicting no change. Against internal photoemission, the conduction edges of insulators other than silica lay 0.5 eV too low on silicon, on average, and 0.5 eV too high on germanium. Barriers for holes were 0.7 eV too high on average, and Al₂O₃'s and HfO₂'s on silicon 0.9 to 2.3 eV too high. Nine of the alloy channels weren't compared, SiGe among them. The channel's gap, which the barrier for electrons subtracts, is unchecked, as are the density, the permittivity and the bonds.", "properties": {}}, "caveats": ["The potential feels no long-range field, and it sets where the ions near the interface end up, and so the interface's dipole. Melting eight pairs again in r²SCAN moved their mean barriers by up to 0.7 eV, and the standard errors leave that out.", "A stack has a gap if r²SCAN gives it over 0.3 eV at its one k-point. The others are averaged in, and the mean is unsound if they are the majority.", "By our own rule, a cell is partly crystallised if its cations' strongest Bragg peak is over half a perfect crystal's. Glassy ones have 0.15 to 0.4 of it, and some lie between.", "The hybrid's gaps of these glasses can miss those of real films by about 2 eV either way. Silica's is 9.9 eV against a measured 8.9 (Afanas'ev and Stesmans, 2000)."], "this_stack": {"electron_barrier_ev": 0.744, "hole_barrier_ev": 3.071, "r2scan_gap_at_one_k_point_ev": 1.331}, "mean_of_all_stacks": {"electron_barrier_ev": 0.665, "hole_barrier_ev": 3.15, "percent_with_a_gap": 100.0}, "partly_crystallised": false, "strongest_bragg_peak_of_the_cations": 0.298, "mean_atom_of_the_channel_faces": {"bonds_to_insulator_anions": 2.062, "bonds_to_insulator_cations": 0.188, "bonds_along_the_face": 0.0, "share_with_under_four_bonds": 0.0}, "largest_force_left_ev_angstrom": 0.123, "quench_ps": 14.4, "structure_from_learned_potential": {"lattice_angstrom": [[11.336, 0.0, 0.0], [0.0, 11.336, 0.0], [0.0, 0.0, 35.022]], "sites_fractional": [["Ga", 0.0063, 0.0168, 0.4009], ["Ga", 0.2297, 0.2007, 0.4231], ["Ga", 0.967, 0.4633, 0.4053], ["Ga", 0.2438, 0.7359, 0.3997], ["Ga", 0.533, 0.0306, 0.4027], ["Ga", 0.7441, 0.2484, 0.3957], ["Ga", 0.5103, 0.5311, 0.4035], ["Ga", 0.8002, 0.7864, 0.4017], ["As", 0.127, 0.3627, 0.3692], ["As", 0.3702, 0.1304, 0.3696], ["As", 0.1236, 0.8749, 0.3635], ["As", 0.378, 0.6285, 0.3597], ["As", 0.6167, 0.3859, 0.3636], ["As", 0.8783, 0.1289, 0.3591], ["As", 0.6341, 0.8773, 0.3661], ["As", 0.8815, 0.6238, 0.3648], ["Ga", 0.0068, 0.2576, 0.3232], ["Ga", 0.2535, 0.0013, 0.3253], ["Ga", 0.0014, 0.7498, 0.323], ["Ga", 0.2427, 0.4931, 0.3253], ["Ga", 0.4936, 0.2528, 0.3252], ["Ga", 0.7514, 0.0001, 0.3227], ["Ga", 0.5057, 0.7555, 0.3231], ["Ga", 0.75, 0.5039, 0.3239], ["As", 0.125, 0.125, 0.2832], ["As", 0.375, 0.375, 0.2832], ["As", 0.125, 0.625, 0.2832], ["As", 0.375, 0.875, 0.2832], ["As", 0.625, 0.125, 0.2832], ["As", 0.875, 0.375, 0.2832], ["As", 0.625, 0.625, 0.2832], ["As", 0.875, 0.875, 0.2832], ["Ga", 0.0, 0.0, 0.2428], ["Ga", 0.25, 0.25, 0.2428], ["Ga", 0.0, 0.5, 0.2428], ["Ga", 0.25, 0.75, 0.2428], ["Ga", 0.5, 0.0, 0.2428], ["Ga", 0.75, 0.25, 0.2428], ["Ga", 0.5, 0.5, 0.2428], ["Ga", 0.75, 0.75, 0.2428], ["As", 0.125, 0.375, 0.2023], ["As", 0.375, 0.125, 0.2023], ["As", 0.125, 0.875, 0.2023], ["As", 0.375, 0.625, 0.2023], ["As", 0.625, 0.375, 0.2023], ["As", 0.875, 0.125, 0.2023], ["As", 0.625, 0.875, 0.2023], ["As", 0.875, 0.625, 0.2023], ["Ga", 0.0, 0.25, 0.1618], ["Ga", 0.25, 0.0, 0.1618], ["Ga", 0.0, 0.75, 0.1618], ["Ga", 0.25, 0.5, 0.1618], ["Ga", 0.5, 0.25, 0.1618], ["Ga", 0.75, 0.0, 0.1618], ["Ga", 0.5, 0.75, 0.1618], ["Ga", 0.75, 0.5, 0.1618], ["As", 0.125, 0.125, 0.1214], ["As", 0.375, 0.375, 0.1214], ["As", 0.125, 0.625, 0.1214], ["As", 0.375, 0.875, 0.1214], ["As", 0.625, 0.125, 0.1214], ["As", 0.875, 0.375, 0.1214], ["As", 0.625, 0.625, 0.1214], ["As", 0.875, 0.875, 0.1214], ["Ga", 0.999, 0.0021, 0.0787], ["Ga", 0.2476, 0.2504, 0.0792], ["Ga", 0.9999, 0.4982, 0.0821], ["Ga", 0.2552, 0.7464, 0.0804], ["Ga", 0.5003, 0.9978, 0.08], ["Ga", 0.755, 0.2442, 0.0802], ["Ga", 0.4987, 0.4971, 0.08], ["Ga", 0.7518, 0.75, 0.0812], ["As", 0.1129, 0.3749, 0.039], ["As", 0.3769, 0.1243, 0.039], ["As", 0.1222, 0.865, 0.0425], ["As", 0.3781, 0.6207, 0.0372], ["As", 0.625, 0.365, 0.0418], ["As", 0.8747, 0.129, 0.0334], ["As", 0.6257, 0.8676, 0.039], ["As", 0.8747, 0.6211, 0.0431], ["Ga", 0.9556, 0.3018, 0.9929], ["Ga", 0.2521, 0.984, 0.0048], ["Ga", 0.0172, 0.722, 0.002], ["Ga", 0.2258, 0.5141, 0.0005], ["Ga", 0.5242, 0.2251, 0.9989], ["Ga", 0.7384, 0.9981, 0.9971], ["Ga", 0.5311, 0.7173, 0.9972], ["Ga", 0.7393, 0.5043, 0.0048], ["O", 0.0097, 0.9775, 0.4858], ["O", 0.0662, 0.3303, 0.6726], ["Nb", 0.9185, 0.2019, 0.8743], ["O", 0.5602, 0.9565, 0.8964], ["O", 0.7565, 0.4004, 0.5652], ["Nb", 0.4138, 0.9027, 0.9312], ["O", 0.7291, 0.2594, 0.4774], ["O", 0.8557, 0.3583, 0.8851], ["O", 0.0187, 0.3794, 0.5785], ["O", 0.7177, 0.5114, 0.4962], ["Nb", 0.3676, 0.9251, 0.4723], ["Ti", 0.0909, 0.8041, 0.7994], ["Ti", 0.6544, 0.1235, 0.4763], ["O", 0.4195, 0.4634, 0.6762], ["O", 0.4214, 0.2846, 0.737], ["Ti", 0.8436, 0.4769, 0.9193], ["O", 0.5658, 0.2034, 0.902], ["Ti", 0.3358, 0.9612, 0.8172], ["O", 0.7924, 0.1458, 0.9104], ["Ti", 0.4468, 0.3102, 0.6872], ["O", 0.4162, 0.7907, 0.5016], ["Ti", 0.5215, 0.2311, 0.5562], ["O", 0.3562, 0.8816, 0.9808], ["Nb", 0.0839, 0.4145, 0.626], ["Ti", 0.6072, 0.4674, 0.5433], ["Ti", 0.1537, 0.5354, 0.9217], ["O", 0.0243, 0.2665, 0.9475], ["Ti", 0.406, 0.162, 0.892], ["O", 0.9527, 0.8814, 0.8053], ["O", 0.0923, 0.1131, 0.4334], ["O", 0.2859, 0.7522, 0.5711], ["O", 0.203, 0.6787, 0.908], ["O", 0.2607, 0.2936, 0.807], ["Ti", 0.1193, 0.1488, 0.9317], ["O", 0.2111, 0.3367, 0.4542], ["O", 0.1901, 0.9042, 0.8339], ["O", 0.0631, 0.7127, 0.7544], ["O", 0.9773, 0.5423, 0.6329], ["Ti", 0.8879, 0.307, 0.56], ["O", 0.5308, 0.3559, 0.5199], ["O", 0.1599, 0.056, 0.9696], ["O", 0.4586, 0.8656, 0.8268], ["O", 0.8571, 0.0159, 0.6397], ["Ti", 0.2114, 0.3178, 0.8574], ["O", 0.7334, 0.5029, 0.6416], ["O", 0.9175, 0.7968, 0.9699], ["O", 0.0577, 0.268, 0.8523], ["Ti", 0.3195, 0.5813, 0.6616], ["Nb", 0.9779, 0.9038, 0.6534], ["O", 0.6426, 0.1426, 0.42], ["O", 0.2498, 0.4515, 0.9531], ["O", 0.629, 0.1707, 0.596], ["O", 0.3413, 0.0656, 0.7766], ["O", 0.8546, 0.1145, 0.8346], ["Ti", 0.7542, 0.7961, 0.5524], ["Nb", 0.5045, 0.3969, 0.9146], ["O", 0.7848, 0.6561, 0.9183], ["Ti", 0.2331, 0.1415, 0.5803], ["O", 0.8798, 0.8177, 0.5241], ["Ti", 0.8766, 0.9004, 0.4774], ["O", 0.8431, 0.3528, 0.4201], ["O", 0.1878, 0.4589, 0.8757], ["O", 0.5626, 0.1249, 0.5206], ["Nb", 0.2625, 0.4918, 0.4606], ["O", 0.3324, 0.2131, 0.6671], ["O", 0.5143, 0.9954, 0.4552], ["O", 0.9021, 0.9057, 0.4213], ["O", 0.2798, 0.5637, 0.509], ["O", 0.5919, 0.6347, 0.434], ["O", 0.0843, 0.0585, 0.6603], ["O", 0.1675, 0.2436, 0.615], ["O", 0.8235, 0.2603, 0.6195], ["O", 0.752, 0.9402, 0.9475], ["O", 0.279, 0.9941, 0.6013], ["O", 0.7233, 0.9375, 0.5781], ["O", 0.7794, 0.8837, 0.8747], ["O", 0.5545, 0.384, 0.5899], ["O", 0.3195, 0.8477, 0.43], ["O", 0.8674, 0.1382, 0.5588], ["Ti", 0.3015, 0.2128, 0.7651], ["O", 0.2381, 0.8613, 0.6724], ["O", 0.5041, 0.5913, 0.5469], ["Ti", 0.8303, 0.9497, 0.8305], ["O", 0.2324, 0.8544, 0.7627], ["O", 0.1823, 0.1922, 0.7278], ["O", 0.5229, 0.7655, 0.9454], ["O", 0.4097, 0.4756, 0.4414], ["O", 0.3702, 0.2061, 0.5667], ["O", 0.4606, 0.5521, 0.9163], ["O", 0.2337, 0.9346, 0.5061], ["Nb", 0.6844, 0.352, 0.6246], ["O", 0.6608, 0.4657, 0.9103], ["Ti", 0.1471, 0.06, 0.4908], ["O", 0.2944, 0.876, 0.8992], ["Ti", 0.8561, 0.8128, 0.924], ["O", 0.2387, 0.2057, 0.8995], ["O", 0.6878, 0.9184, 0.8111], ["O", 0.6275, 0.1151, 0.9756], ["Ti", 0.6019, 0.8619, 0.8533], ["O", 0.38, 0.078, 0.8508], ["O", 0.0822, 0.8425, 0.6155], ["Nb", 0.2526, 0.8402, 0.619], ["O", 0.7851, 0.6667, 0.5828], ["O", 0.2408, 0.6403, 0.7026], ["O", 0.1464, 0.1388, 0.537], ["O", 0.7977, 0.7471, 0.4539], ["O", 0.0231, 0.8691, 0.7018], ["O", 0.5983, 0.7126, 0.8728], ["O", 0.924, 0.3301, 0.5111], ["Ti", 0.6813, 0.6586, 0.475], ["Ti", 0.8363, 0.3992, 0.4744], ["Ti", 0.6606, 0.0802, 0.9228], ["Ti", 0.1444, 0.7961, 0.8796], ["O", 0.6494, 0.7544, 0.5156], ["O", 0.1163, 0.6177, 0.9797], ["O", 0.2207, 0.5021, 0.6271], ["O", 0.2931, 0.0928, 0.4623], ["O", 0.8392, 0.4134, 0.9717], ["O", 0.402, 0.0692, 0.9361], ["O", 0.4021, 0.3313, 0.877], ["O", 0.5986, 0.2934, 0.6664], ["O", 0.9892, 0.5261, 0.9187], ["O", 0.9511, 0.4991, 0.4564], ["Ti", 0.6103, 0.6363, 0.9183], ["O", 0.1007, 0.7038, 0.8378], ["O", 0.0167, 0.0841, 0.8981], ["O", 0.4771, 0.3289, 0.9614], ["O", 0.7615, 0.0058, 0.4827], ["O", 0.1941, 0.6069, 0.4294], ["O", 0.6351, 0.6003, 0.9782], ["O", 0.3642, 0.7098, 0.6368], ["Nb", 0.7734, 0.0836, 0.5975], ["Ti", 0.3699, 0.6757, 0.535], ["Nb", 0.1645, 0.191, 0.6747], ["O", 0.0002, 0.8281, 0.8992], ["Ti", 0.8392, 0.6239, 0.6289], ["Nb", 0.1696, 0.783, 0.7208], ["O", 0.8712, 0.7699, 0.6494]]}, "structure_after_r2scan": {"lattice_angstrom": [[11.336, 0.0, 0.0], [0.0, 11.336, 0.0], [0.0, 0.0, 35.022]], "sites_fractional": [["Ga", 0.0055, 0.0107, 0.4013], ["Ga", 0.2285, 0.1939, 0.423], ["Ga", 0.9664, 0.4617, 0.4054], ["Ga", 0.2423, 0.7298, 0.3986], ["Ga", 0.5332, 0.0269, 0.4033], ["Ga", 0.7428, 0.2452, 0.3966], ["Ga", 0.5084, 0.5265, 0.4033], ["Ga", 0.7993, 0.782, 0.4022], ["As", 0.1254, 0.3595, 0.3696], ["As", 0.3707, 0.1267, 0.3702], ["As", 0.1227, 0.8713, 0.3634], ["As", 0.3786, 0.6255, 0.3591], ["As", 0.6172, 0.3831, 0.3638], ["As", 0.8776, 0.1259, 0.3601], ["As", 0.6347, 0.875, 0.3666], ["As", 0.8805, 0.621, 0.3649], ["Ga", 0.0048, 0.2553, 0.3232], ["Ga", 0.2529, 0.9997, 0.3252], ["Ga", 0.9995, 0.7475, 0.3228], ["Ga", 0.2411, 0.4903, 0.3252], ["Ga", 0.4929, 0.251, 0.3252], ["Ga", 0.7505, 0.9987, 0.3228], ["Ga", 0.5058, 0.7554, 0.3231], ["Ga", 0.7489, 0.5023, 0.3237], ["As", 0.125, 0.125, 0.2832], ["As", 0.375, 0.375, 0.2832], ["As", 0.125, 0.625, 0.2832], ["As", 0.375, 0.875, 0.2832], ["As", 0.625, 0.125, 0.2832], ["As", 0.875, 0.375, 0.2832], ["As", 0.625, 0.625, 0.2832], ["As", 0.875, 0.875, 0.2832], ["Ga", 0.0, 0.0, 0.2428], ["Ga", 0.25, 0.25, 0.2428], ["Ga", 0.0, 0.5, 0.2428], ["Ga", 0.25, 0.75, 0.2428], ["Ga", 0.5, 0.0, 0.2428], ["Ga", 0.75, 0.25, 0.2428], ["Ga", 0.5, 0.5, 0.2428], ["Ga", 0.75, 0.75, 0.2428], ["As", 0.125, 0.375, 0.2023], ["As", 0.375, 0.125, 0.2023], ["As", 0.125, 0.875, 0.2023], ["As", 0.375, 0.625, 0.2023], ["As", 0.625, 0.375, 0.2023], ["As", 0.875, 0.125, 0.2023], ["As", 0.625, 0.875, 0.2023], ["As", 0.875, 0.625, 0.2023], ["Ga", 0.0, 0.25, 0.1618], ["Ga", 0.25, 0.0, 0.1618], ["Ga", 0.0, 0.75, 0.1618], ["Ga", 0.25, 0.5, 0.1618], ["Ga", 0.5, 0.25, 0.1618], ["Ga", 0.75, 0.0, 0.1618], ["Ga", 0.5, 0.75, 0.1618], ["Ga", 0.75, 0.5, 0.1618], ["As", 0.125, 0.125, 0.1214], ["As", 0.375, 0.375, 0.1214], ["As", 0.125, 0.625, 0.1214], ["As", 0.375, 0.875, 0.1214], ["As", 0.625, 0.125, 0.1214], ["As", 0.875, 0.375, 0.1214], ["As", 0.625, 0.625, 0.1214], ["As", 0.875, 0.875, 0.1214], ["Ga", 0.9989, 0.0036, 0.0795], ["Ga", 0.2475, 0.251, 0.0795], ["Ga", 0.0004, 0.4981, 0.0822], ["Ga", 0.2558, 0.7466, 0.0811], ["Ga", 0.4998, 0.9994, 0.0805], ["Ga", 0.7555, 0.2448, 0.0806], ["Ga", 0.4988, 0.4982, 0.0804], ["Ga", 0.7517, 0.7508, 0.0817], ["As", 0.1152, 0.3764, 0.0386], ["As", 0.3781, 0.1268, 0.0394], ["As", 0.1238, 0.8681, 0.0437], ["As", 0.3798, 0.6235, 0.0377], ["As", 0.6273, 0.3689, 0.0425], ["As", 0.8792, 0.1334, 0.0342], ["As", 0.6271, 0.8721, 0.04], ["As", 0.8775, 0.6247, 0.0436], ["Ga", 0.9576, 0.3064, 0.9931], ["Ga", 0.2518, 0.9878, 0.0059], ["Ga", 0.021, 0.7267, 0.0032], ["Ga", 0.2276, 0.5189, 0.0014], ["Ga", 0.5264, 0.2296, 0.0004], ["Ga", 0.7435, 0.0026, 0.9995], ["Ga", 0.5327, 0.7235, 0.9992], ["Ga", 0.7418, 0.509, 0.006], ["O", 0.0043, 0.98, 0.4878], ["O", 0.0652, 0.3186, 0.6745], ["Nb", 0.923, 0.2124, 0.8781], ["O", 0.5683, 0.9662, 0.8985], ["O", 0.7598, 0.3894, 0.5658], ["Nb", 0.4178, 0.9089, 0.9331], ["O", 0.7316, 0.2526, 0.4791], ["O", 0.8613, 0.3692, 0.8867], ["O", 0.0251, 0.3569, 0.5782], ["O", 0.7187, 0.5054, 0.4969], ["Nb", 0.3663, 0.9183, 0.4711], ["Ti", 0.0881, 0.8046, 0.8011], ["Ti", 0.6545, 0.1183, 0.4771], ["O", 0.4095, 0.4656, 0.6809], ["O", 0.428, 0.2801, 0.7398], ["Ti", 0.8509, 0.488, 0.9212], ["O", 0.5729, 0.2138, 0.9057], ["Ti", 0.3451, 0.9707, 0.8242], ["O", 0.8007, 0.1584, 0.9152], ["Ti", 0.4458, 0.312, 0.6898], ["O", 0.4129, 0.7802, 0.5005], ["Ti", 0.5256, 0.2199, 0.5581], ["O", 0.3523, 0.8836, 0.9808], ["Nb", 0.0821, 0.3951, 0.6264], ["Ti", 0.6099, 0.4565, 0.5432], ["Ti", 0.1616, 0.5444, 0.9223], ["O", 0.0229, 0.2715, 0.9467], ["Ti", 0.4134, 0.1727, 0.8972], ["O", 0.9583, 0.8932, 0.8079], ["O", 0.0942, 0.1033, 0.434], ["O", 0.2767, 0.7322, 0.5686], ["O", 0.2164, 0.6881, 0.9092], ["O", 0.2688, 0.292, 0.8093], ["Ti", 0.121, 0.1537, 0.9327], ["O", 0.206, 0.3266, 0.4553], ["O", 0.1981, 0.9024, 0.8329], ["O", 0.0367, 0.6964, 0.7611], ["O", 0.9744, 0.5224, 0.6305], ["Ti", 0.8906, 0.2964, 0.558], ["O", 0.5338, 0.3437, 0.5207], ["O", 0.1594, 0.0629, 0.9711], ["O", 0.4675, 0.8737, 0.8308], ["O", 0.8741, 0.0054, 0.6376], ["Ti", 0.2198, 0.3239, 0.8599], ["O", 0.733, 0.4942, 0.6419], ["O", 0.9215, 0.8107, 0.9731], ["O", 0.0666, 0.2738, 0.8569], ["Ti", 0.3016, 0.5747, 0.6643], ["Nb", 0.9893, 0.8873, 0.6539], ["O", 0.6405, 0.1404, 0.4213], ["O", 0.2531, 0.4574, 0.9536], ["O", 0.6333, 0.1618, 0.5977], ["O", 0.3459, 0.06, 0.7806], ["O", 0.8562, 0.1287, 0.8379], ["Ti", 0.7574, 0.7886, 0.5525], ["Nb", 0.5114, 0.4068, 0.9172], ["O", 0.7936, 0.6663, 0.9218], ["Ti", 0.236, 0.127, 0.5827], ["O", 0.8813, 0.8074, 0.5236], ["Ti", 0.8764, 0.8958, 0.478], ["O", 0.8419, 0.3508, 0.4208], ["O", 0.1966, 0.4677, 0.876], ["O", 0.5652, 0.1154, 0.5222], ["Nb", 0.2595, 0.4813, 0.4583], ["O", 0.3338, 0.2136, 0.6699], ["O", 0.5137, 0.9886, 0.4558], ["O", 0.9024, 0.8994, 0.4225], ["O", 0.2827, 0.5505, 0.507], ["O", 0.5847, 0.627, 0.4364], ["O", 0.094, 0.0459, 0.6668], ["O", 0.1681, 0.2261, 0.6179], ["O", 0.8256, 0.2508, 0.6219], ["O", 0.7572, 0.9483, 0.9495], ["O", 0.2764, 0.9764, 0.6032], ["O", 0.7272, 0.9295, 0.579], ["O", 0.7893, 0.8973, 0.8775], ["O", 0.5576, 0.3758, 0.5902], ["O", 0.3205, 0.8425, 0.4286], ["O", 0.868, 0.1294, 0.5584], ["Ti", 0.3083, 0.2092, 0.7678], ["O", 0.1568, 0.8187, 0.665], ["O", 0.5042, 0.5802, 0.5453], ["Ti", 0.8366, 0.9639, 0.8332], ["O", 0.2035, 0.8438, 0.7566], ["O", 0.187, 0.1894, 0.732], ["O", 0.5298, 0.7763, 0.9476], ["O", 0.4051, 0.4608, 0.4386], ["O", 0.3758, 0.1906, 0.5711], ["O", 0.4678, 0.5622, 0.9192], ["O", 0.2289, 0.922, 0.5045], ["Nb", 0.6868, 0.3425, 0.6255], ["O", 0.6683, 0.4768, 0.9131], ["Ti", 0.1482, 0.0524, 0.4915], ["O", 0.3008, 0.892, 0.8986], ["Ti", 0.8641, 0.8228, 0.9266], ["O", 0.2453, 0.2141, 0.903], ["O", 0.6954, 0.9308, 0.8139], ["O", 0.633, 0.1208, 0.9782], ["Ti", 0.6119, 0.8711, 0.8564], ["O", 0.3894, 0.0919, 0.855], ["O", 0.0652, 0.8458, 0.6036], ["Nb", 0.2284, 0.8213, 0.612], ["O", 0.7853, 0.6541, 0.5813], ["O", 0.2081, 0.6179, 0.7034], ["O", 0.1541, 0.1277, 0.539], ["O", 0.7935, 0.7408, 0.4541], ["O", 0.9879, 0.8582, 0.7063], ["O", 0.6101, 0.7224, 0.8757], ["O", 0.929, 0.3254, 0.5101], ["Ti", 0.6782, 0.6537, 0.4761], ["Ti", 0.8373, 0.3963, 0.4743], ["Ti", 0.6687, 0.0882, 0.9259], ["Ti", 0.1523, 0.8027, 0.881], ["O", 0.6484, 0.7493, 0.5174], ["O", 0.1224, 0.6257, 0.9803], ["O", 0.2173, 0.486, 0.6283], ["O", 0.2938, 0.085, 0.4633], ["O", 0.8443, 0.4215, 0.9725], ["O", 0.411, 0.0752, 0.9402], ["O", 0.4076, 0.3406, 0.8804], ["O", 0.5951, 0.2931, 0.6674], ["O", 0.9974, 0.5361, 0.9204], ["O", 0.9494, 0.4978, 0.4568], ["Ti", 0.618, 0.6451, 0.9214], ["O", 0.0995, 0.7085, 0.8407], ["O", 0.0197, 0.0864, 0.8992], ["O", 0.479, 0.3363, 0.9632], ["O", 0.7583, 0.9979, 0.4837], ["O", 0.1925, 0.6011, 0.4287], ["O", 0.6383, 0.6085, 0.98], ["O", 0.3371, 0.7096, 0.6402], ["Nb", 0.7803, 0.0738, 0.5984], ["Ti", 0.3706, 0.6618, 0.5321], ["Nb", 0.1669, 0.1831, 0.6788], ["O", 0.0114, 0.834, 0.9025], ["Ti", 0.8408, 0.6116, 0.6271], ["Nb", 0.1245, 0.7575, 0.7218], ["O", 0.8834, 0.7524, 0.6479]]}, "definitions": "The barrier for holes is the channel's valence edge less the insulator's, and that for electrons is the insulator's conduction edge less the channel's. By our own rule, the glass's valence edge passes over one filled level for every 20 anions, which in oxides usually puts it 0.2 to 0.7 eV under the highest, and with nitrogen can put it further. Its conduction edge passes over up to as many empty levels that are spread over fewer than ten atoms.", "run_times": ["r²SCAN and HSE06 on the channel's crystal in our DFT code (8 atoms): 46 s on 16 vCPUs (Intel Xeon).", "melt, quench and vibrations of the glass with PET-MAD, 6 runs (104 atoms): 1,478 to 1,916 s each on 4 vCPUs (AMD EPYC).", "r²SCAN relaxation of the glass in our DFT code, 6 runs (104 atoms): 357 to 1,342 s each on 16 vCPUs (AMD EPYC, Intel Xeon).", "levels of the glass in our DFT code, once with HSE06 and twice with dielectric-dependent PBE0, 6 runs (104 atoms): 288 to 648 s each on 16 vCPUs (AMD EPYC).", "melt and quench of the insulator on the channel with PET-MAD, 10 runs (226 atoms): 824 to 3,261 s each on 16 vCPUs (AMD EPYC).", "r²SCAN relaxation of the stack in our DFT code, 10 runs (226 atoms): 227 to 1,166 s each on 16 vCPUs (AMD EPYC, Intel Xeon)."]}